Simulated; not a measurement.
{"property": "binding of a point defect to a dislocation", "host": "GaP", "host_structure": "zinc-blende", "dislocation": "30° Shockley partial", "burgers_vector": "1/6⟨112⟩, 2.23 Å long", "line": "⟨110⟩", "glide_plane": "{111}", "core": "P core", "form": "glide set, with its core atoms paired along the line", "defect": "Be in place of Ga", "series": ["Substitutes for Ga, and its vacancy, at the 30° Shockley partial (P core) in GaP, by defect", "Be in place of Ga at the dislocations of GaP, by dislocation"], "definition": "The defect's energy in the perfect crystal less that at its best place found at the core, each over the same cell without it, so that a positive value means attraction. The defect is defined by the atoms added and removed, and may take any shape. The main value has the Fermi level at the middle of each method's own gap, and on each side the charge that HSE06 makes stable there, among those found. The cores' own bands keep their filling.", "cell": "A periodic cell of 576 atoms, 15.4 Å long along the line, has two straight dislocations of opposite sign, joined by a ribbon of intrinsic stacking fault. Each lies 19 Å from the nearest other, and the cell was strained to cancel its mean stress, except along the line. The two cores are chemically unlike, and can carry opposite charges, which shifts each one's electrostatic potential. One dislocation takes the defect.", "method": "Plane-wave PAW DFT in our DFT code, at 0 K, with no vibrations or spin–orbit coupling. Every run has a cutoff of 330 eV (the middle of its fade, and below the program's default for many elements) and Gaussian smearing of 0.01 eV. r²SCAN relaxed the structures, at its own lattice. The values in HSE06 and a dielectric-dependent r²SCAN hybrid (10.7% exact exchange, which is 1/ε∞ in r²SCAN) are single points on those. Each supercell's energy follows our DFT code's search for lower electronic states, magnetic ones included. The reference is a perfect supercell of 576 atoms with the same length along the line. Forces are under 0.02 eV/Å, at the k-point (¼, ¼, ¼). Charged cells have Kumagai and Oba's correction, with r²SCAN's static permittivity (a mean of 11.4), and the two cells are aligned by the potential at the atoms farthest from the cores. A charge counts only where our own test finds its carriers bound to the defect, and not spread through the cell or along a core. A carrier that only a hybrid's own relaxation would trap is missed.", "search": "At the core the learned potential PET-MAD made 67 relaxations, from unlike sites and from random leaps. At each charge of the main search another learned potential relaxed 47 starts. DFT relaxed 18 structures: the lowest of those and some sites picked for their strain or bonding, and at other charges its own lowest and some with a bond opened. The perfect crystal was searched likewise, with 3 in DFT.", "known_errors": "This kind of calculation missed its small check against measurements. In Si, r²SCAN binds neutral O 44% and neutral B 90% more strongly than measured, and neutral Au 53% more weakly, though measurements average over sites. A weaker check of sites, mostly against images of nitride alloys, passed with 9 of 10: in eight cases in GaN, AlN and diamond (four from one experiment) r²SCAN puts the solute on the observed side of the core, as its size alone would, and in GaN it picks the dislocation that gathers more Al, but not the one that gathers more Mg. Binding energies in other hosts, and the charge levels, are unchecked. In 15 repeats, a cell with 1.8 times the atoms changed r²SCAN's binding by 0.025 eV (3%) on average, and by up to 0.08 eV (20%) for a charged dopant in GaAs. In 5, a longer line changed it by 0.016 eV (1%) on average. In 29 random cases, two searches from different seeds, one twice as wide and neither with exchanges of atoms, gave main values within 0.05 eV in 25. For a vacancy and an interstitial in SiC they differed by 0.6 and 0.7 eV (19 and 66%). In 6 cases the energy at some charge differed by over 0.1 eV, so the other charges and the levels are less sure. On 67 bindings in 14 semiconductors, r²SCAN in VASP differed by 0.024 eV (2%) on average, and at most by 0.18 eV (43%), for Cu in InP. That leaves out five in which VASP ended in another spin state, and those in which it gave no value. In 58 tests of r²SCAN, PBEsol and RPBE on small cells, these settings gave forces within 0.5% of those at 600 eV with the default cores.", "doubts": ["A charged defect's binding here includes the electrostatic potential of a charged line, which depends on the distance to the other core, and in a real crystal on its screening."], "charge": {"at_the_core": -1, "in_the_perfect_crystal": -1}, "binding_energy_eV": {"r²SCAN": 0.28, "HSE06": 0.3, "dielectric-dependent r²SCAN hybrid": 0.3}, "agreement": "All find attraction. They span 0.02 eV, or 7% of their mean size.", "by_charge": {"+1": {"r²SCAN at the core": "changes the other dislocation's bonds, probably by passing carriers to it", "r²SCAN in the perfect crystal": "leaves holes in a band"}, "0": {"r²SCAN at the core": "changes the other dislocation's bonds, probably by passing carriers to it", "r²SCAN in the perfect crystal": "leaves holes in a band"}, "−1": {"r²SCAN at the core": "4 P at 2.16–2.26 Å, 0.0 μB", "r²SCAN in the perfect crystal": "4 P at 2.21 Å, 0.0 μB", "binding_eV": {"r²SCAN": 0.28, "HSE06": 0.3}}, "−2": {"r²SCAN at the core": "4 P at 2.16–2.24 Å, 1.0 μB, but not stable while the clean core is neutral, so the core itself may hold these carriers", "r²SCAN in the perfect crystal": "not calculated"}, "−3": {"r²SCAN at the core": "4 P at 2.17–2.25 Å, 0.0 μB, but not stable while the clean core is neutral, so the core itself may hold these carriers", "r²SCAN in the perfect crystal": "not calculated"}}, "charge_levels": {"about": "Transitions between the charges that count, in eV above the perfect crystal's valence edge, so with no shallow, hydrogen-like ones. HSE06 has only the charges that r²SCAN makes stable, or nearly so, in or near its gap, at the core or in the crystal. The core's are given only within the window in which the clean core stays neutral, as judged by the clean array's bands and by opening a bond to trap two carriers.", "r²SCAN": {"crystal's_gap": 1.85, "in_the_perfect_crystal": "none found", "window": [0.29, 1.0], "at_the_core": "none found", "binding_eV_with_the_Fermi_level_at_the_window's_ends": [0.28, 0.28]}, "HSE06": {"crystal's_gap": 2.23, "in_the_perfect_crystal": "none found", "window": [0.36, 1.34], "at_the_core": "none found", "binding_eV_with_the_Fermi_level_at_the_window's_ends": [0.3, 0.3]}}, "by_place": {"about": "r²SCAN's binding at each unlike place that it relaxed, with the charge −1 there and in the perfect crystal.", "columns": ["x from the core's middle (Å)", "y", "the clean site's volume (% over the crystal's)", "nearest atoms", "binding (eV)"], "rows": [[1.9, 0.2, -0.3, "4 P at 2.16–2.26 Å", 0.28], [-0.2, -3.1, 0.5, "4 P at 2.14–2.28 Å", 0.27], [0.9, -6.2, -2.9, "4 P at 2.15–2.21 Å", 0.2], [1.8, 0.2, 9.5, "4 P at 2.21–2.33 Å", 0.19], [-8.6, 9.7, 0.2, "4 P at 2.21–2.22 Å", -0.02, "between the dislocations"]]}, "structures_in_r²SCAN": {"about": "Of the main states. Atoms are given in Å from the guest, with z along the line, and at the core y normal to {111}. The crystal's nearest neighbours are 2.36 Å apart. A Löwdin charge depends on its basis, and suits only a comparison of the two places.", "clean_core": {"period_ang": 7.71, "in_7.71_ang_of_line": {"rings_of_3_4_5_or_7_atoms": {"5": 3}, "atoms_without_their_four_usual_neighbours": {"P bonded to 3 Ga and 1 P": 2}}, "shortest_and_longest_bonds_ang": {"Ga–P": [2.31, 2.46], "P–P": [2.26, 2.26]}, "least_and_greatest_bond_angle_deg": [90, 126]}, "at_the_core": {"ang_from_the_core's_middle": 1.9, "side": "level with its middle", "clean_site's_Voronoi_volume_percent_over_the_crystal's": -0.3, "clean_site's_neighbours": {"P": 4}, "electron's_potential_energy_at_the_clean_site_over_the_far_atoms'_eV": -0.21, "nearest_atoms": "4 P at 2.16–2.26 Å", "ang_off_its_site": 0.05, "host_atoms_that_moved_over_0.3_bonds": 0, "Lowdin_charge_e": 1.38, "moment_added_to_the_cell_muB": 0.0, "charge_correction_eV": 0.06, "atoms": ["Be 0.00 0.00 0.00", "P -1.94 -0.90 -0.32", "P 1.13 -0.75 -1.70", "P -0.29 2.19 -0.34", "P 0.88 -0.75 1.95", "P -2.10 -0.95 -2.59", "Ga -0.08 0.00 -3.58", "Ga 1.88 3.13 -0.24", "Ga 3.13 0.01 1.95", "Ga -1.46 3.05 1.47", "Ga 1.21 -3.10 -1.67", "Ga 3.29 0.02 -1.90", "Ga -2.07 -3.19 0.34", "Ga 1.16 -3.07 2.16", "Ga -0.07 -0.02 4.01", "Ga -3.98 0.01 0.65", "Ga -1.48 3.07 -2.27", "P -0.33 2.31 3.54", "P 3.07 2.37 1.73"]}, "in_the_perfect_crystal": {"nearest_atoms": "4 P at 2.21 Å", "ang_off_its_site": 0.0, "host_atoms_that_moved_over_0.3_bonds": 0, "Lowdin_charge_e": 1.38, "moment_added_to_the_cell_muB": 0.0, "charge_correction_eV": 0.06, "atoms": ["Be 0.00 0.00 0.00", "P 0.00 2.21 0.00", "P -2.09 -0.74 0.00", "P 1.04 -0.74 -1.81", "P 1.04 -0.74 1.81", "Ga -2.21 -3.08 0.00", "Ga -3.29 -0.01 -1.88", "Ga -1.08 3.11 -1.88", "Ga 1.11 -3.08 -1.91", "Ga -3.29 -0.01 1.88", "Ga -1.08 3.11 1.88", "Ga 1.11 -3.08 1.92", "Ga 2.17 3.11 0.00", "Ga 3.28 -0.01 -1.91", "Ga 3.28 -0.01 1.92", "Ga 0.02 -0.01 -3.80", "Ga 0.02 -0.01 3.80"]}}, "run_times": ["r²SCAN relaxation of the host alone in the dipole's cell, with a search for lower electronic states, in our DFT code (576 atoms): 46 s on one H200.", "a search of a defect's sites and shapes, with the learned potential PET-MAD, 2 runs (576 atoms): 139 to 158 s each on 16 vCPUs (AMD EPYC, Intel Xeon).", "r²SCAN relaxation of the defect in the dipole's cell, with a search for lower electronic states, in our DFT code, 18 runs (576 atoms): 41 to 159 s each on one H100.", "relaxations with a learned potential, and not DFT, 8 runs (576 atoms): 5 to 10 s each on one shared H100.", "r²SCAN relaxation of the host after the guest has left, in the dipole's cell, with a search for lower electronic states, in our DFT code, 2 runs (576 atoms): 43 to 78 s each on one H100.", "HSE06 single point of the defect in the dipole's cell, with a search for lower electronic states, in our DFT code, 3 runs (576 atoms): 89 s each on one H100.", "HSE06 single point of the host alone in the dipole's cell, with a search for lower electronic states, in our DFT code (576 atoms): 86 s on one H100.", "r²SCAN relaxation of carriers that the clean core traps, in the dipole's cell, with a search for lower electronic states, in our DFT code, 2 runs (576 atoms): 45 to 58 s each on one H200.", "HSE06 single point of carriers that the clean core traps, in the dipole's cell, with a search for lower electronic states, in our DFT code (576 atoms): 82 s on one H200.", "dielectric-dependent r²SCAN hybrid single point of the defect in the dipole's cell, with a search for lower electronic states, in our DFT code (576 atoms): 117 s on one H100.", "dielectric-dependent r²SCAN hybrid single point of the host alone in the dipole's cell, with a search for lower electronic states, in our DFT code (576 atoms): 116 s on one H200.", "r²SCAN relaxation of the host alone in the perfect supercell, with a search for lower electronic states, in our DFT code (576 atoms): 35 s on one H200.", "r²SCAN relaxation of the defect in the perfect supercell, with a search for lower electronic states, in our DFT code, 2 runs (576 atoms): 37 to 80 s each on one H200.", "r²SCAN relaxation of the defect in the perfect supercell, with a search for lower electronic states, in our DFT code (576 atoms): 52 s on one H100.", "HSE06 single point of the defect in the perfect supercell, with a search for lower electronic states, in our DFT code (576 atoms): 88 s on one H200.", "HSE06 single point of the host alone in the perfect supercell, with a search for lower electronic states, in our DFT code (576 atoms): 79 s on one H200.", "dielectric-dependent r²SCAN hybrid single point of the defect in the perfect supercell, with a search for lower electronic states, in our DFT code (576 atoms): 120 s on one H200.", "dielectric-dependent r²SCAN hybrid single point of the host alone in the perfect supercell, with a search for lower electronic states, in our DFT code (576 atoms): 112 s on one H200."]}